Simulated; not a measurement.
{"formula": "Fe3Pt", "space_group": "Pm-3m", "property": "relaxed structure and ground state", "method": {"name": "revPBE", "program": "dft", "in_general": "The crystal is relaxed with density functional theory in a plane-wave PAW code, using revPBE, a GGA functional, with spin. DFT starts from a learned potential's guess (PET-MAD or PET-OMat) where that lies near the starting structure, and from the starting structure too where the guess goes far. A few collinear magnetic orders are tried wherever a moment survives, and the relaxation keeps the starting symmetry unless such an order lowers it. All this is at 0 K, for perfectly ordered crystals, without zero-point energy, spin–orbit coupling, a Hubbard U or long-range dispersion forces."}, "values": {"volume_Å3_per_atom": 13.34, "density_g_per_cm3": 11.28, "formation_energy_eV_per_atom": -0.092, "band_gap_eV": 0.0, "magnetic_order": "ferromagnetic", "net_spin_moment_μB_per_formula_unit": 8.66, "largest_atomic_spin_moment_μB": 2.82}, "structure": {"cell": {"a": 3.765}, "sites": [["Fe", "3c", 0, 0.5, 0.5], ["Pt", "1a", 0, 0, 0]], "relaxed_in": "revPBE", "starting_structure": "a measured one from the Crystallography Open Database", "before_relaxation": {"space_group": "Pm-3m", "cell": {"a": 3.73}, "sites": [["Fe", "3c", 0, 0.5, 0.5], ["Pt", "1a", 0, 0, 0]]}}, "measured": ["Measured at an unlisted temperature: a = 3.730 Å (Buschow et al., Journal of Magnetism and Magnetic Materials 38, 1, 1983; COD 1523353). The relaxed volume is 2.8% larger."], "notes_on_the_results": {"notes": ["Relaxed Fe₃Pt: space group Pm-3m, 4 atoms in the primitive cell, 13.34 Å³ per atom, 11.28 g/cm³", "Neighbours: Fe has 8 Fe at 2.66 Å and 4 Pt at 2.66 Å [cuboctahedron]. Pt has 12 Fe at 2.66 Å [cuboctahedron]. The shortest Pt–Pt distance is 3.76 Å.", "Formation energy: −0.092 eV per atom, from ferromagnetic bcc Fe (space group Im-3m) and fcc Pt (space group Fm-3m).", "Magnetism: ferromagnetic, with a net moment of 8.66 μB per formula unit (μ₀M = 1.892 T). The moments within atomic spheres, whose radii are about 0.4 of each atom's shortest bond and so grow with it, are Fe 2.82, Pt 0.40 μB.", "This is the lowest state found from nine collinear starts. On the structure relaxed from parallel spins, rougher runs with fewer k-points give the states these energies in meV per Fe, by the share of Fe–Fe pairs that are opposed: parallel, 0; 1/3 at 2.66 Å and 1/3 at 3.77 Å, +57; 1/4 at 2.66 Å and half at 3.77 Å, +74; 2/3 at 2.66 Å and 1/3 at 3.77 Å, +88. With each relaxed and with the full k-points, the best other state lies 49 meV per Fe higher. The list leaves out further states, from +96 up.", "Band gap (revPBE): none, so it is a metal. The density of states at the Fermi level, averaged over about 0.1 eV, is 1.16 per eV per atom. Its spin polarisation is 73%, in favour of the minority spin."]}, "run_times": {"this_calculation": ["revPBE single point, 12 runs: from 6 s (4 atoms, 256 k-points, spin-polarised) to 41 s (8 atoms, 968 k-points, spin-polarised) on 4 vCPUs (Intel Xeon), summing to 3.4 min.", "revPBE relaxation, 4 runs (spin-polarised): from 12 s (4 atoms, 686 k-points, 6 steps) to 72 s (8 atoms, 384 k-points, 6 steps) on 4 vCPUs (Intel Xeon), summing to 2.1 min.", "revPBE single point (4 atoms, 686 k-points, spin-polarised, light settings): 6 s on 4 vCPUs (Intel Xeon).", "revPBE single point with band energies (4 atoms, 4,000 k-points, bands at 146 k-points, spin-polarised): 21 s on 4 vCPUs (Intel Xeon).", "Together these used 24 vCPU-minutes."]}}